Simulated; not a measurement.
{"formula": "LuBiO3", "space_group": "Pnma", "property": "Seebeck coefficient against doping and temperature", "of": {"carriers": "electrons"}, "method": {"name": "Boltzmann equation at a constant relaxation time, on r²SCAN's bands with spin–orbit coupling", "program": "The DFT code and BoltzTraP2 26.3.1", "known_error": "In our only tests with gaps over 1 eV in r²SCAN, on three oxides and TiCoSb, whose gaps reach 2.2 eV, it fell short of all 14 measured coefficients, typically by a third. Our checks add no k-points between the lines that a note describes, so a value can occasionally be off by several times what they show, above all where many bands cross near an edge, as in a supercell."}, "notes": ["Each mass is that of one parabolic band with as many electrons and the same conductivity or Seebeck coefficient.", "The values without an axis are for grains of all orientations side by side.", "While one sign of carrier conducts, the coefficient depends on how the relaxation time changes with energy, and not on its length. The second set of values has scattering in proportion to the density of states, which in doped crystals missed measurements by more, nearly always falling short, and sometimes had the wrong sign.", "Doping only moves the Fermi level in the static crystal's bands, which is crude at 10²¹ per cm³. Phonon drag and polarons are left out, and whether the crystal can be so doped or so heated isn't calculated.", "The remaining notes are on the crystal's structure and ground state.", "With spin–orbit coupling a gap in r²SCAN is usually too narrow, so it needn't be nearer the real one than the gap without."], "caution": "Some of these results are doubtful; see the notes after them.", "structure": {"cell": {"a": 6.122, "b": 8.282, "c": 5.683}, "sites": [["Lu", "4a", 0, 0, 0], ["Bi", "4c", 0.0333, 0.25, 0.4878], ["O", "4c", 0.4538, 0.25, 0.639], ["O", "8d", 0.1828, 0.5635, 0.669]], "relaxed_in": "r²SCAN", "starting_structure": "a calculated one from the Open Quantum Materials Database"}, "values": {"net_doping_per_cm3": [1e+18, 1e+19, 1e+20, 1e+21], "seebeck_coefficient_microvolt_per_K": {"300 K": [-618, -423, -248, -102], "600 K": [-734, -536, -341, -156], "900 K": [-776, -577, -380, -185]}, "seebeck_coefficient_with_scattering_by_density_of_states_microvolt_per_K": {"300 K": [-475, -279, -108, -54], "600 K": [-626, -429, -240, -104], "900 K": [-707, -509, -314, -146]}, "seebeck_coefficient_by_axis_microvolt_per_K": {"a": {"300 K": [-602, -407, -233, -92], "600 K": [-718, -520, -324, -140], "900 K": [-758, -560, -362, -167]}, "b": {"300 K": [-632, -436, -257, -95], "600 K": [-726, -528, -331, -138], "900 K": [-758, -559, -361, -162]}, "c": {"300 K": [-634, -438, -263, -125], "600 K": [-768, -570, -375, -191], "900 K": [-811, -612, -414, -219]}}, "conductivity_over_relaxation_time_1e18_per_ohm_m_s": {"300 K": [0.02, 0.19, 1.8, 15], "600 K": [0.014, 0.14, 1.4, 13], "900 K": [0.012, 0.12, 1.2, 11]}, "conductivity_over_relaxation_time_by_axis_1e18_per_ohm_m_s": {"a": {"300 K": [0.028, 0.27, 2.4, 18], "600 K": [0.018, 0.18, 1.7, 14], "900 K": [0.014, 0.14, 1.3, 12]}, "b": {"300 K": [0.018, 0.17, 1.7, 14], "600 K": [0.013, 0.13, 1.3, 11], "900 K": [0.01, 0.1, 1.0, 8.9]}, "c": {"300 K": [0.014, 0.14, 1.3, 12], "600 K": [0.012, 0.12, 1.2, 12], "900 K": [0.012, 0.12, 1.2, 12]}}, "fermi_level_above_the_conduction_band_bottom_eV": {"300 K": [-0.1, -0.04, 0.02, 0.12], "600 K": [-0.3, -0.18, -0.05, 0.09], "900 K": [-0.51, -0.33, -0.15, 0.05]}, "conductivity_mass_in_electron_masses": {"300 K": [1.4, 1.5, 1.6, 1.9], "600 K": [1.9, 2.0, 2.0, 2.2], "900 K": [2.4, 2.4, 2.4, 2.6]}, "seebeck_mass_in_electron_masses": {"300 K": [2.6, 2.7, 3.1, 3.7], "600 K": [3.2, 3.2, 3.3, 3.2], "900 K": [3.0, 3.0, 3.0, 2.8]}, "highest_power_factor_over_relaxation_time_1e10_W_per_m_K2_s": {"300 K": 16, "600 K": 31, "900 K": 37}, "doping_at_that_power_factor_per_cm3": {"300 K": 6e+20, "600 K": 8e+20, "900 K": 1e+21}, "seebeck_coefficient_at_that_power_factor_microvolt_per_K": {"300 K": -137, "600 K": -173, "900 K": -185}, "gap_of_these_bands_eV": 2.88}, "ground_state": {"method": "r²SCAN", "program": "dft", "energy_above_hull_meV_per_atom": 36, "magnetic_order": "none"}, "notes_on_the_results": {"notes": ["The bands have a gap of 2.88 eV, against a gap of 3.34 eV without spin–orbit coupling.", "Within 0.3 eV of their bottom, the conduction bands have minima at Γ (one valley), at a point near k = (0, 0.5, 0.39) (2 valleys, 0.05 eV higher), at the zone-boundary point k = (0, 0.5, 0.5) (one valley, 0.08 eV higher) and at the zone-boundary point k = (0.5, 0, 0.5) (one valley, 0.17 eV higher). Here k is in the reciprocal axes of the conventional cell. Valleys with a barrier of under 15 meV between them count as one. Where two bands cross, the interpolation can make the crossing look like a valley.", "The sums count the calculated bands' states within 1.2 eV of the band edges, with BoltzTraP2's limit on the Fermi function's argument (fd._FD_XMAX) set to 60. For the second set, our script finds the mean squared velocity at each energy in bins of 0.005 meV, on up to eight randomly shifted k-meshes.", "BoltzTraP2 interpolated the bands from 378 k-points that symmetry leaves distinct, and misses further points near the edges by about 2 meV. The crystal's lattice planes lie up to 8.3 Å apart, so each k-point near a band edge was put on a line of 16 across the zone, at right angles to those planes. As a check, the sums were repeated with lines of half as many, and with a Fourier series that is smoother from one line to the next, each time with other random shifts. That changes the given tables of Seebeck coefficients and conductivities by 2% or less, with a coefficient's size taken as at least 86 μV/K and at most 500.", "The highest power factor is sought among the dopings of 10¹⁷ to 10²¹ per cm³ that give the coefficient the carriers' own sign, and leave the Fermi level within 0.5 eV of the gap. At 900 K it is still rising at one of those limits.", "The remaining notes are on the crystal's structure and ground state.", "Without spin–orbit coupling, a wide gap in r²SCAN of an oxide of Bi is typically within about 10% of the measured edge of absorption."]}, "run_times": {"this_property": ["r²SCAN+SOC single point with band energies, 2 runs (20 atoms, 36 k-points): 29 s (bands at 36 k-points) and 49 s (bands at 126 k-points) on 16 vCPUs (AMD EPYC).", "r²SCAN+SOC single point with band energies, 2 runs (20 atoms, 36 k-points, bands at 125 k-points): 3.4 to 4.2 min each on 16 vCPUs (Intel Xeon).", "BoltzTraP2, band interpolation and Boltzmann transport, 3 runs (20 atoms, 14 bands): from 16 s (194 irreducible k-points) to 19 s (378 irreducible k-points) on 4 vCPUs (AMD EPYC), summing to 52 s.", "BoltzTraP2, band interpolation and search for valleys (20 atoms, 14 bands, 134 irreducible k-points): 2 s on 4 vCPUs (AMD EPYC).", "Together these used 2.4 vCPU-hours."]}}